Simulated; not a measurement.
{"formula": "CsCeSeF2", "space_group": "Cmcm", "property": "magnetic ground state among collinear orders", "method": {"name": "r²SCAN+rVV10", "program": "dft", "known_error": "On compounds of Ce, Yb and the actinides in our tests, it told rightly whether a magnet has a net moment or is an antiferromagnet in 29 of 41, and gave moments to 30 of 43 that have no magnetic order. Its competing phases and elements may have used any of our builds. Put on one zero, their energies agreed within 0.13 meV per atom in nine of ten, but about one magnetic run in fifty ended in another state."}, "notes": ["The moments are spins alone, and a site's is that within a sphere whose radius is about 0.4 of its atom's shortest bond.", "The polarisation is averaged over about 0.1 eV.", "r²SCAN leaves the 4f electron of trivalent Ce at the Fermi level, which can make an insulator a metal. A partly filled 4f shell has several states in r²SCAN, and a calculation can end in one that is up to 0.1 eV per atom above the lowest.", "Without a U, r²SCAN+rVV10 can turn an insulating oxide or halide with moments into a metal.", "r²SCAN+rVV10 can give a metal moments that are too large, or that the real one lacks, and can choose the wrong order.", "The moment on Ce is the spin alone, without the orbital moment, which opposes the spin and is usually larger."], "caution": "Some of these results are doubtful; see the notes after them.", "values": {"magnetic_order": "ferromagnetic", "kind_of_order_is_decided_in_this_method": false, "net_moment_μB_per_formula_unit": 1.0, "magnetisation_T": 0.088, "site_moments_μB": {"Ce": 0.92}, "spin_polarisation_at_fermi_level_percent": 97, "whole_band_gap_of_the_insulating_spin_eV": 2.35, "list_of_orders": [{"order": "parallel spins", "energy_meV_per_magnetic_atom": 0}, {"order": "spins opposed in none of the Ce–Ce pairs at 4.23 Å, none at 4.27 Å, none at 6.01 Å and all at 7.60 Å", "energy_meV_per_magnetic_atom": 0.0}, {"order": "spins opposed in half of the Ce–Ce pairs at 4.23 Å, all at 4.27 Å, half at 6.01 Å and half at 7.60 Å", "energy_meV_per_magnetic_atom": 0.6}, {"order": "spins opposed in none of the Ce–Ce pairs at 4.23 Å, all at 4.27 Å, all at 6.01 Å and half at 7.60 Å", "energy_meV_per_magnetic_atom": 0.6}]}, "structure": {"cell": {"a": 4.269, "b": 14.596, "c": 8.456}, "sites": [["Cs", "4c", 0, 0.2639, 0.25], ["Ce", "4a", 0, 0, 0], ["Se", "4c", 0, 0.5302, 0.25], ["F", "8f", 0, 0.1485, 0.5487]], "relaxed_in": "r²SCAN+rVV10", "starting_structure": "a calculated one from the Alexandria database"}, "ground_state": {"method": "r²SCAN+rVV10", "program": "dft", "energy_above_hull_meV_per_atom": 68}, "notes_on_the_results": {"notes": ["By their coarse meshes of k-points, the list's energies can be several meV off.", "The magnetic order is undecided, since the lowest states are too close to rank with confidence. One of them has opposed spins and no net moment, and the values are for another. The pairs that Se bridges at over 140° are Ce–Se–Ce at 6.01 Å (163°).", "This is the lowest state found from ten collinear starts. The list's distances and energies, per Ce, are from rougher runs with fewer k-points, on the structure relaxed from parallel spins. With the full k-points, and relaxed only where that promised a gain, the best other state lies within 0.1 meV per Ce of it. The list leaves out further states, from +0.6 up.", "It is a half-metal, with its gap in the minority spin."]}}